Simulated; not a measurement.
{"material": "amorphous SiO₂/largely crystalline HfO₂ with an oxide layer of 75% Ce and 25% Gd", "family": "dipole layers between amorphous silica and largely crystalline hafnia", "design": {"dopant": "Ce", "codopant": "Gd", "share": 25}, "added_cations_1e14_per_cm2": {"Ce": 5.44, "Gd": 1.81}, "method": "Learned potentials made this structure. NEP89 quenched the two films, and PET-MAD relaxed them, and then, with every mass set to 25 u, melted the middle of the stack at 5000 K, held it at 3200 K for 4.5 ps, cooled it to 1400 K in 9 ps and then to 100 K, and relaxed it. r²SCAN in VASP at 420 eV (PAW, Γ point, dipole correction) then relaxed it for up to 12 steps, towards 0.12 eV/Å. Atoms tagged 0 stayed where the potentials put them, and those tagged 2 moved as one body. A threshold shift is the vacuum step of a blank, which is the same stack with a layer of HfO₂, less this stack's. The learned potential is poor for open 4f shells, so it melted Y in place of Gd, and only the DFT relaxation tells the two apart. There Gd is trivalent, with its 4f electrons held in the core, so their levels are left out of the gap. Our DFT code has no PAW file of Eu, Gd or Yb with 4f in the core, so VASP calculated these cells. The undoped ones are our DFT code's.", "check_against_measurements": "This method missed its check: for six elements, differences between mean shifts were 0.32 V off, where 0.25 was allowed and predicting no change gives 0.44. That supports a large change's direction, and not its size. The other quantities are unchecked. No measured shift was compared for Ce. Measured with Gd alone, in other stacks: about −0.35 V from a cap of unknown dose, though +0.11 V without the gate's silicon overlayer (Caraveo-Frescas et al., Applied Physics Letters, 2012).", "limits": "There is no silicon channel, gate metal or fixed charge, and the layer was put at the interface by hand. The potentials have no explicit long-range electrostatics. PET-MAD's energies favour large dipoles more than r²SCAN's do, so it probably exaggerates differences between layers. The slab's free faces can set its gap. The melt's height is fixed by an assumed volume for each oxide, which the added thickness mostly repeats.", "note": "This is one small glass. Its step scatters from glass to glass by 0.6 to 1.2 V, depending on the layer, so only the mean of many is a prediction. A state's shares are of its weight inside VASP's PAW spheres, and another division would give other shares.", "zero_of_the_shifts": "The blank only adds HfO₂ to HfO₂, which should shift nothing, yet its vacuum step lies 0.26 ± 0.05 V from that of the stack with no layer, for an unknown cause. So the zero of these shifts is unsure by about that much, and those from the blank were mostly more negative than the measured ones.", "threshold_shift_of_all_cells_V": {"mean": -0.508, "standard_error": 0.065, "cells": 121, "mean_from_the_stack_with_no_layer": -0.233}, "r2SCAN": {"vacuum_step_hafnia_less_silica_eV": -1.221, "slab_gap_eV": 1.244, "highest_filled_state_shares": {"O": 0.95, "Si": 0.0, "Hf": 0.05, "Gd": 0.0, "Ce": 0.0}, "lowest_empty_state_shares": {"O": 0.01, "Si": 0.0, "Hf": 0.0, "Gd": 0.0, "Ce": 0.99}, "threshold_shift_V": 0.119, "largest_force_left_eV_per_angstrom": 0.435, "dopants": {"Ce": {"effective_coordination_number": 5.7, "oxygen_bond_angstrom": 2.27, "share_of_its_oxygens_on_Si": 0.39, "share_of_its_oxygens_on_Hf": 0.58}, "Gd": {"effective_coordination_number": 4.5, "oxygen_bond_angstrom": 2.252, "share_of_its_oxygens_on_Si": 0.22, "share_of_its_oxygens_on_Hf": 0.44}}, "Si_O_Si_bridges": 41, "oxygens_on_one_Si": 14, "O_O_bonds": 0}, "structure_from_the_learned_potentials": {"cell_angstrom": [10.5, 10.5, 29.0], "elements": "O Si O Si O O Si Si O Si O Si O O O O Si O O O O Si Si O O O Si O O O O O Si O O O O Si O O O O Si O O Si Si Si O O O Si O O Si O O O O O O Si Si O O O O O Si Si Si Si O O O O O Hf O Hf O Hf O O O O Hf O O O Hf O O O Hf Hf O O O O O Hf O O O Hf O O O O O Hf Hf Hf Hf Hf Hf O O Hf O O O O Hf Hf O Hf O O Hf O Hf O O O O Hf Hf Hf O O O O O Gd Gd O O O O O Ce O O O O O Ce O O O Ce Ce O Ce Ce", "tags": "11000111100000111010100001100110101010001001010000001100100111111111110012121112111122121221121111122122122212211212212221221212222211112212121111111111111111111111111", "positions_angstrom": [[5.763, 4.3, 16.387], [6.391, 1.931, 12.916], [5.775, 4.204, 5.402], [0.482, 7.724, 6.046], [7.397, 4.171, 7.412], [2.864, 3.69, 9.804], [5.62, 10.293, 10.876], [3.567, 8.034, 14.093], [6.898, 5.157, 10.161], [7.151, 4.893, 5.965], [1.87, 5.605, 8.281], [2.647, 4.184, 8.291], [4.549, 8.046, 6.303], [10.038, 4.964, 7.277], [7.184, 2.705, 9.544], [4.798, 7.174, 13.35], [6.402, 6.572, 9.653], [0.224, 9.252, 5.501], [7.651, 7.612, 9.483], [6.677, 8.81, 7.416], [5.7, 1.215, 11.625], [1.114, 0.074, 5.954], [10.056, 5.0, 5.646], [2.691, 8.866, 8.206], [0.391, 0.531, 7.322], [1.15, 4.791, 11.496], [2.274, 3.627, 11.328], [0.072, 7.45, 7.621], [1.223, 1.496, 5.172], [10.11, 5.94, 9.721], [6.743, 3.395, 12.158], [8.544, 4.627, 5.141], [2.792, 9.454, 9.7], [0.797, 4.043, 5.165], [1.353, 2.266, 11.399], [3.434, 2.932, 5.457], [6.845, 10.106, 9.803], [5.918, 7.465, 6.934], [4.088, 4.281, 7.556], [10.306, 6.548, 5.163], [2.217, 7.044, 14.069], [8.363, 1.619, 7.507], [0.286, 5.98, 8.302], [9.04, 4.072, 11.168], [2.669, 10.062, 6.007], [10.238, 4.183, 15.607], [9.507, 0.617, 8.129], [7.537, 9.067, 8.762], [5.611, 6.534, 8.227], [2.092, 7.518, 5.994], [8.942, 9.605, 8.234], [4.738, 3.371, 6.359], [3.459, 3.871, 12.396], [9.954, 1.174, 9.632], [7.131, 2.637, 7.897], [1.788, 3.089, 7.419], [3.524, 5.029, 15.205], [5.706, 2.26, 7.13], [6.842, 6.506, 5.997], [9.996, 2.762, 14.883], [4.286, 9.985, 10.032], [7.487, 3.783, 10.738], [5.911, 7.743, 12.27], [5.446, 7.106, 10.84], [5.335, 2.354, 14.135], [2.22, 8.3, 10.673], [5.717, 9.324, 12.155], [1.858, 0.259, 9.805], [0.699, 0.949, 10.689], [10.151, 5.275, 11.19], [1.808, 2.898, 5.781], [3.081, 8.616, 6.641], [10.086, 8.608, 13.916], [1.832, 8.814, 23.855], [8.799, 2.45, 20.125], [5.333, 8.812, 23.851], [0.167, 10.33, 18.223], [0.028, 6.635, 19.739], [8.767, 7.665, 19.384], [3.584, 2.414, 23.417], [3.293, 7.846, 18.078], [3.634, 1.328, 19.66], [5.207, 5.242, 20.09], [10.236, 5.498, 14.676], [3.586, 3.884, 22.026], [7.085, 3.882, 22.035], [5.152, 4.014, 18.313], [1.842, 6.371, 23.799], [1.89, 5.206, 20.185], [0.082, 3.886, 22.038], [7.082, 2.41, 23.421], [8.886, 4.389, 16.589], [5.293, 0.02, 20.067], [8.832, 6.37, 23.806], [3.534, 6.615, 19.746], [0.017, 1.23, 19.736], [7.417, 2.378, 17.968], [7.172, 10.217, 18.054], [5.35, 2.489, 19.63], [1.836, 3.562, 23.847], [7.087, 1.157, 21.835], [8.862, 6.885, 13.945], [3.591, 6.412, 21.84], [0.075, 1.16, 21.84], [3.42, 5.236, 18.127], [5.336, 5.001, 22.323], [0.08, 9.132, 22.041], [7.086, 6.41, 21.844], [0.052, 5.141, 18.479], [3.581, 9.132, 22.034], [8.831, 3.561, 23.855], [8.874, 3.83, 18.697], [1.702, 3.869, 18.519], [3.584, 7.663, 23.427], [7.301, 5.715, 16.418], [0.082, 7.665, 23.434], [8.833, 5.002, 22.33], [1.86, 10.466, 20.22], [5.334, 1.118, 23.787], [7.083, 7.662, 23.431], [3.582, 1.157, 21.835], [8.835, 10.48, 20.191], [7.085, 9.129, 22.036], [5.334, 6.368, 23.8], [1.784, 9.169, 18.632], [0.081, 2.414, 23.425], [1.906, 2.439, 19.92], [5.334, 10.246, 22.318], [0.085, 6.413, 21.849], [8.831, 8.813, 23.859], [1.831, 10.249, 22.324], [5.33, 3.56, 23.847], [6.982, 6.63, 19.689], [7.403, 7.468, 12.698], [8.555, 7.351, 15.919], [8.813, 5.276, 20.261], [1.831, 1.122, 23.791], [8.831, 10.249, 22.324], [7.152, 1.137, 19.644], [1.836, 5.002, 22.325], [0.267, 0.005, 11.956], [8.829, 1.119, 23.798], [8.919, 0.001, 15.906], [3.494, 2.682, 17.82], [5.294, 7.769, 19.784], [7.177, 1.329, 16.01], [3.429, 1.278, 16.036], [0.029, 2.63, 18.239], [7.152, 5.556, 14.452], [2.983, 9.276, 13.28], [1.547, 0.712, 15.155], [9.927, 6.525, 12.188], [5.211, 9.094, 17.785], [5.308, 0.242, 16.206], [1.751, 7.77, 20.101], [1.207, 4.25, 16.399], [3.27, 0.048, 18.0], [6.636, 7.346, 17.619], [1.074, 8.338, 12.449], [7.098, 4.993, 18.443], [7.628, 1.286, 13.713], [0.525, 7.741, 17.771], [4.986, 4.586, 13.886], [10.237, 0.691, 14.275], [3.904, 8.092, 15.664], [2.246, 6.356, 16.18], [9.001, 8.939, 17.472]]}, "structure_after_r2SCAN": {"cell_angstrom": [10.5, 10.5, 29.0], "elements": "O Si O Si O O Si Si O Si O Si O O O O Si O O O O Si Si O O O Si O O O O O Si O O O O Si O O O O Si O O Si Si Si O O O Si O O Si O O O O O O Si Si O O O O O Si Si Si Si O O O O O Hf O Hf O Hf O O O O Hf O O O Hf O O O Hf Hf O O O O O Hf O O O Hf O O O O O Hf Hf Hf Hf Hf Hf O O Hf O O O O Hf Hf O Hf O O Hf O Hf O O O O Hf Hf Hf O O O O O Gd Gd O O O O O Ce O O O O O Ce O O O Ce Ce O Ce Ce", "tags": "11000111100000111010100001100110101010001001010000001100100111111111110012121112111122121221121111122122122212211212212221221212222211112212121111111111111111111111111", "positions_angstrom": [[5.152, 4.252, 16.147], [6.231, 1.849, 12.756], [5.775, 4.204, 5.402], [0.482, 7.724, 6.046], [7.397, 4.171, 7.412], [2.804, 3.645, 9.79], [5.528, 10.252, 10.812], [3.358, 7.856, 14.126], [6.864, 5.167, 10.221], [7.151, 4.893, 5.965], [1.87, 5.605, 8.281], [2.647, 4.184, 8.291], [4.549, 8.046, 6.303], [10.038, 4.964, 7.277], [7.152, 2.702, 9.53], [4.535, 7.115, 13.212], [6.374, 6.573, 9.658], [0.224, 9.252, 5.501], [7.626, 7.616, 9.51], [6.677, 8.81, 7.416], [5.468, 1.215, 11.473], [1.114, 0.074, 5.954], [10.056, 5.0, 5.646], [2.691, 8.866, 8.206], [0.391, 0.531, 7.322], [1.092, 4.699, 11.523], [2.18, 3.519, 11.282], [0.072, 7.45, 7.621], [1.223, 1.496, 5.172], [10.125, 5.925, 9.734], [6.727, 3.292, 12.116], [8.544, 4.627, 5.141], [2.72, 9.371, 9.723], [0.797, 4.043, 5.165], [1.28, 2.168, 11.385], [3.434, 2.932, 5.457], [6.806, 10.089, 9.802], [5.918, 7.465, 6.934], [4.088, 4.281, 7.556], [10.306, 6.548, 5.163], [1.971, 6.938, 13.941], [8.363, 1.619, 7.507], [0.286, 5.98, 8.302], [9.014, 4.017, 11.128], [2.669, 10.062, 6.007], [9.708, 3.875, 15.424], [9.507, 0.617, 8.129], [7.537, 9.067, 8.762], [5.611, 6.534, 8.227], [2.092, 7.518, 5.994], [8.942, 9.605, 8.234], [4.738, 3.371, 6.359], [3.383, 3.656, 12.334], [9.886, 1.184, 9.632], [7.131, 2.637, 7.897], [1.788, 3.089, 7.419], [2.855, 4.598, 14.95], [5.706, 2.26, 7.13], [6.842, 6.506, 5.997], [9.477, 2.555, 14.548], [4.212, 9.924, 9.975], [7.453, 3.766, 10.724], [5.692, 7.707, 12.206], [5.302, 7.111, 10.747], [5.265, 2.238, 14.041], [2.189, 8.248, 10.773], [5.591, 9.304, 12.122], [1.723, 0.125, 9.855], [0.583, 0.875, 10.7], [10.111, 5.221, 11.184], [1.808, 2.898, 5.781], [3.081, 8.616, 6.641], [9.712, 8.463, 13.839], [1.151, 8.347, 23.598], [8.071, 2.014, 19.792], [4.651, 8.345, 23.594], [-0.462, 9.967, 18.008], [-0.637, 6.216, 19.524], [8.1, 7.264, 19.347], [2.902, 1.948, 23.16], [2.52, 7.384, 17.809], [2.954, 0.895, 19.442], [4.58, 4.778, 19.837], [9.916, 5.32, 14.682], [2.904, 3.417, 21.769], [6.403, 3.416, 21.778], [4.627, 3.565, 18.123], [1.16, 5.904, 23.542], [1.242, 4.748, 19.948], [-0.599, 3.42, 21.781], [6.401, 1.943, 23.164], [8.308, 4.054, 16.344], [4.601, -0.435, 19.821], [8.151, 5.903, 23.549], [2.851, 6.153, 19.493], [-0.665, 0.827, 19.496], [6.473, 2.177, 17.741], [6.403, 9.975, 17.821], [4.654, 2.069, 19.52], [1.155, 3.096, 23.59], [6.405, 0.691, 21.578], [8.604, 6.747, 13.858], [2.91, 5.946, 21.584], [-0.606, 0.694, 21.583], [2.794, 4.788, 17.895], [4.654, 4.535, 22.066], [-0.601, 8.666, 21.784], [6.404, 5.944, 21.587], [-0.586, 4.726, 18.26], [2.9, 8.665, 21.777], [8.149, 3.095, 23.598], [8.22, 3.46, 18.441], [1.071, 3.442, 18.312], [2.903, 7.197, 23.17], [6.817, 5.519, 16.249], [-0.599, 7.199, 23.177], [8.151, 4.536, 22.074], [1.18, 10.025, 19.999], [4.653, 0.652, 23.53], [6.402, 7.196, 23.174], [2.9, 0.691, 21.578], [8.14, 10.047, 19.899], [6.404, 8.663, 21.779], [4.653, 5.901, 23.543], [1.09, 8.723, 18.457], [-0.6, 1.948, 23.168], [1.228, 1.982, 19.673], [4.652, 9.779, 22.061], [-0.597, 5.946, 21.592], [8.149, 8.347, 23.602], [1.15, 9.783, 22.066], [4.649, 3.094, 23.59], [6.338, 6.25, 19.497], [7.167, 7.349, 12.653], [8.099, 7.094, 15.782], [8.15, 4.811, 20.021], [1.15, 0.656, 23.534], [8.15, 9.783, 22.067], [6.408, 0.779, 19.435], [1.154, 4.536, 22.068], [0.043, -0.053, 11.941], [8.148, 0.653, 23.541], [8.204, -0.306, 15.833], [2.918, 2.248, 17.641], [4.584, 7.301, 19.474], [6.393, 0.947, 15.819], [2.667, 0.804, 15.839], [-0.65, 2.237, 18.021], [6.745, 5.362, 14.278], [2.806, 9.28, 13.613], [0.748, 0.219, 15.129], [9.831, 6.439, 12.2], [4.509, 8.672, 17.547], [4.562, -0.211, 15.88], [1.116, 7.316, 19.913], [0.65, 3.771, 16.249], [2.594, -0.407, 17.8], [6.194, 7.138, 17.478], [0.904, 8.37, 12.478], [6.505, 4.712, 18.181], [7.336, 0.923, 13.465], [-0.279, 7.382, 17.736], [4.695, 4.423, 13.891], [9.476, 0.396, 14.167], [3.779, 7.551, 15.653], [1.701, 5.872, 15.931], [8.267, 8.661, 17.485]]}, "run_times": ["melt and quench of 2 cells with the learned potential PET-MAD, 64 runs (167 atoms): 2,707 to 6,148 s each on 4 vCPUs (AMD EPYC, Intel Xeon).", "r²SCAN relaxation in VASP, 127 runs (167 atoms): 1,610 to 22,745 s each on 16 vCPUs (AMD EPYC, Intel Xeon).", "HSE06 single point in VASP, 4 runs (167 atoms): 1,684 to 2,945 s each on 16 vCPUs (AMD EPYC, Intel Xeon).", "r²SCAN relaxation in VASP, with no result as it passed its time limit: 24,004 s on 16 vCPUs (Intel Xeon)."]}